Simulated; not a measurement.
{"formula": "Eu2(SO4)3", "space_group": "R-3c", "property": "orbital make-up of the electronic states", "method": {"name": "r²SCAN, with Löwdin's projections of the states", "program": "our DFT code", "known_error": "In our tests on 61 crystals, our DFT code and VASP agreed within 0.05 eV on a centre and 1 point on a share nine times in ten, but another choice of orbitals often changes a share by 10 to 60% of itself, and typically moves a centre by 0.1 eV, or by 0.3 for an early metal's d and 0.7 for a metal's p."}, "notes": ["Our DFT code projects the states on free atoms' orbitals, made orthogonal by Löwdin's method, and our own script averages over energy, so counts and shares are approximate.", "A shell's centre is the mean energy of the middle 80% of its filled states, over all its element's atoms, and its marks are the means around their 10% and 90% points. Its count includes its share of the bonds, so a formally empty shell has one too.", "What a shell has below the lowest energy that is counted, as in the 2s bands of N, O and F, is left out, so its count can be short.", "Energies are from the valence-band top, and states are counted down to −12 eV. A shell may have gaps between its marks, so its centre is a mean and needn't be a level. Weight in a distant band can pull a mark far out, and the centre too.", "The shares of the highest filled and the lowest empty state are means over any states that are degenerate with them. Those within 0.3 eV can differ, since a flatter band nearby can outweigh that state.", "The rest of the states lies in shells that aren't named, such as most elements' outer s, or in no orbital, as between the atoms. Most metals' empty p shells aren't projected on, so their neighbours' counts and shares take in part of that weight.", "The d shell of Eu is wide enough to take in part of the neighbours' states, so its weight in the filled states can be too high.", "These states are calculated without spin–orbit coupling, which would split Eu 4f.", "The remaining notes are on the crystal's structure and ground state.", "r²SCAN puts Eu's filled 4f levels too high, which narrows the gap of a compound of divalent Eu or closes it, and its volume can be 5% too small. It also binds trivalent Eu too weakly, by about 0.6 eV for each Eu atom beyond its usual error, in our test against measurement.", "Beside the open 4f shell of trivalent Ce, Eu or Yb, the gap in r²SCAN usually opens at the 4f levels, and was 4 to 8 times too narrow in our tests on five oxides.", "r²SCAN can choose the wrong magnetic order, or give one to a crystal that really has none."], "caution": "The crystal's structure or ground state is in some doubt; see the notes after the results.", "values": {"filled_shells": {"Eu 5d": {"electrons_per_atom": 1.1, "centre_eV": -4.12, "lower_mark_eV": -8.5, "upper_mark_eV": -0.8}, "Eu 4f": {"electrons_per_atom": 6.2, "centre_eV": -0.97, "lower_mark_eV": -1.8, "upper_mark_eV": -0.3}, "S 3p": {"electrons_per_atom": 1.2, "centre_eV": -6.14, "lower_mark_eV": -6.7, "upper_mark_eV": -3.9}, "O 2p": {"electrons_per_atom": 4.8, "centre_eV": -2.76, "lower_mark_eV": -6.7, "upper_mark_eV": -0.4}}, "shares_within_0.3_eV_of_the_valence_band_top_percent": {"O 2p": 77, "Eu 4f": 21, "the rest": 1}, "shares_within_0.3_eV_of_the_conduction_band_bottom_percent": {"Eu 4f": 87, "O 2p": 11, "the rest": 2}, "shares_of_the_highest_filled_state_percent": {"O 2p": 68, "Eu 4f": 30, "the rest": 1}, "shares_of_the_lowest_empty_state_percent": {"Eu 4f": 93, "O 2p": 4, "the rest": 2}, "other_spins_edge_below_the_valence_band_top_eV": 0.2, "other_spins_edge_above_the_conduction_band_bottom_eV": 3.91, "top_and_bottom_have_opposite_spins": false}, "structure": {"cell": {"a": 9.397, "c": 24.128}, "sites": [["Eu", "12c", 0, 0, 0.1431], ["S", "18e", 0.2838, 0, 0.25], ["O", "36f", 0.0293, 0.2087, 0.201], ["O", "36f", 0.0318, 0.2196, 0.9077]], "relaxed_in": "r²SCAN", "starting_structure": "a guess, made by putting other elements into another crystal's structure, and relaxing or resizing it with learned potentials"}, "ground_state": {"method": "r²SCAN", "program": "our DFT code", "energy_above_hull_meV_per_atom": 24, "magnetic_order": "ferromagnetic"}, "notes_on_the_results": {"notes": ["The remaining notes are on the crystal's structure and ground state.", "The crystal lies 24 meV per atom above another structure of this formula, one built by analogy with a form of Sm₂S₃O₁₂, in space group C2/c.", "Its Eu has a moment of about 6 μB, which marks it as trivalent, or nearly so. The real trivalent ion has no moment in its ground state, since its orbital moment, which is left out here, cancels its spin. r²SCAN also puts its one empty majority-spin 4f level at or just above the Fermi level, which closes any real gap or makes it far too narrow."]}, "run_times": {"this_property": ["Our DFT code, r²SCAN single point with density of states (34 atoms, 4×4×4 k-mesh, 8×8×8 k-mesh for the density of states, spin-polarised): 2.1 min on 16 vCPUs (Intel Xeon)."]}}